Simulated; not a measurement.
{"formula": "NaU2Se6", "space_group": "Immm", "property": "orbital make-up of the electronic states", "method": {"name": "r²SCAN+rVV10, with Löwdin's projections of the states", "program": "our DFT code", "known_error": "In our tests on 61 crystals, our DFT code and VASP agreed within 0.05 eV on a centre and 1 point on a share nine times in ten, but another choice of orbitals often changes a share by 10 to 60% of itself, and typically moves a centre by 0.1 eV, or by 0.3 for an early metal's d and 0.7 for a metal's p."}, "notes": ["Our DFT code projects the states on free atoms' orbitals, made orthogonal by Löwdin's method, and our own script averages over energy, so counts and shares are approximate.", "A shell's centre is the mean energy of the middle 80% of its filled states, over all its element's atoms, and its marks are the means around their 10% and 90% points. Its count includes its share of the bonds, so a formally empty shell has one too.", "Energies are from the Fermi level, and states are counted down to −12 eV, or −17 for U 6d and Se 4p. A shell may have gaps between its marks, so its centre is a mean and needn't be a level. Weight in a distant band can pull a mark far out, and the centre too.", "In reality the 5f states of U are much changed by spin–orbit coupling and by correlation, which are left out, so their figures are only a rough guide.", "Densities of states are of both spins, and are converged to about 5%, except beside narrow peaks and in dips. Those at the Fermi level are averaged over about 0.1 eV, so beside a steep edge they take in its tail.", "The rest of the states lies in shells that aren't named, such as most elements' outer s, or in no orbital, as between the atoms. Most metals' empty p shells aren't projected on, so their neighbours' counts and shares take in part of that weight.", "The d shell of U is wide enough to take in part of the neighbours' states, so its weight in the filled states and at the Fermi level can be too high.", "These states are calculated without spin–orbit coupling, which would split Se 4p.", "The remaining notes are on the crystal's structure and ground state.", "A partly filled 5f shell has several states in r²SCAN, and a calculation can end in one that is up to 0.1 eV per atom above the lowest, with another gap and another ranking of the magnetic orders.", "The ground state's moments on uranium are the spins alone, without the orbital moments that spin–orbit coupling brings. The real moments on uranium, and their order, may be quite different, or they may vanish.", "r²SCAN puts the filled 5f levels of uranium too high and the empty ones too low, which can close a gap.", "r²SCAN+rVV10 can give a metal moments that are too large, or that the real one lacks, and can choose the wrong order."], "caution": "The crystal's structure or ground state is in some doubt; see the notes after the results.", "structure": {"cell": {"a": 4.033, "b": 5.519, "c": 20.512}, "sites": [["Na", "2a", 0, 0, 0], ["U", "4j", 0.5, 0, 0.3262], ["Se", "4i", 0, 0, 0.2261], ["Se", "8l", 0, 0.2453, 0.4058]], "relaxed_in": "r²SCAN+rVV10", "starting_structure": "a calculated one from the Open Quantum Materials Database"}, "values": {"filled_shells": {"U 6d": {"electrons_per_atom": 2.5, "centre_eV": null, "lower_mark_eV": null, "upper_mark_eV": -1.8}, "U 5f": {"electrons_per_atom": 2.9, "centre_eV": -0.97, "lower_mark_eV": -2.6, "upper_mark_eV": -0.3}, "Se 4p": {"electrons_per_atom": 4.3, "centre_eV": -2.85, "lower_mark_eV": -4.9, "upper_mark_eV": -1.3}}, "states_at_the_fermi_level_per_eV_per_atom": 0.12, "mean_states_per_eV_per_atom_in_ranges_from_the_fermi_level": {"−1.5 to 0 eV": 0.57, "−0.3 to 0 eV": 0.28, "0 to 0.3 eV": 0.27, "0 to 1.5 eV": 0.88}, "shares_at_the_fermi_level_percent": {"U 5f": 50, "Se 4p": 43, "U 6d": 3, "the rest": 4}, "states_at_the_fermi_level_per_eV_per_atom_of_its_element": {"U 6d": 0.014, "U 5f": 0.28, "Se 4p": 0.081}}, "ground_state": {"method": "r²SCAN+rVV10", "program": "our DFT code", "energy_above_hull_meV_per_atom": 7, "magnetic_order": "antiferromagnetic", "kind_of_order_is_decided_in_this_method": false}, "notes_on_the_results": {"notes": ["Part of U 6d lies far down, among the s bands, which pull its lower mark down to −12.9 eV, and can pull its centre too, which comes out at −4.54 eV, so neither is given as a value.", "Within 1.5 eV of the Fermi level the density of states, per eV and atom and averaged over about 0.1 eV, is highest (2.48) at +1.45 eV. Within 1.5 eV of the Fermi level it is lowest (0.12) at the Fermi level.", "The remaining notes are on the crystal's structure and ground state.", "The magnetic order is undecided, since the lowest states are too close to rank with confidence.", "Spin–orbit coupling takes the ground state's density of states at the Fermi level from 0.12 to 0.20 per eV per atom."]}, "run_times": {"this_property": ["Our DFT code, r²SCAN+rVV10 single point with density of states (18 atoms, 189 k-points, 768-point k-mesh for the density of states, spin-polarised): 2.5 min on 16 vCPUs (AMD EPYC)."]}}